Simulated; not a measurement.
{"formula": "Na2Li2ZnTeO6", "space_group": "C2", "property": "refractive index and optical absorption", "method": {"name": "r²SCAN by independent particles, moved to HSE06's gap, without excitons, local fields, phonons or spin–orbit coupling", "program": "dft", "known_error": "In our tests on 54 crystals with direct gaps over 1.2 eV, it missed the refractive index measured below the gap by 3% on average, while Abbe numbers were about a quarter too high, and absorption near the edge was often only half the measured."}, "notes": ["If p, d or f levels of Te form a band edge, spin–orbit coupling mixes them, which can brighten a weak or forbidden transition, though not one that parity forbids, and can shrink the spread between polarisations.", "The remaining notes are on the crystal's structure and ground state.", "The gap in r²SCAN is typically 20 to 30% too narrow, by our tests."], "structure": {"cell": {"a": 5.3, "b": 9.184, "c": 5.399, "beta": 106.73}, "sites": [["Na", "2a", 0, 0, 0], ["Na", "2a", 0, 0.3159, 0], ["Li", "2a", 0, 0.6414, 0], ["Li", "2b", 0, 0.1734, 0.5], ["Zn", "2b", 0, 0.8376, 0.5], ["Te", "2b", 0, 0.5056, 0.5], ["O", "4c", 0.2024, 0.6575, 0.7219], ["O", "4c", 0.2219, 0.3539, 0.701], ["O", "4c", 0.2345, 0.5065, 0.2832]], "relaxed_in": "r²SCAN", "starting_structure": "a calculated one from the Open Quantum Materials Database"}, "values": {"refractive_index_at_long_wavelengths": 1.75, "electronic_permittivity": 3.08, "refractive_index_at_589_nm": 1.78, "refractive_index_at_589_nm_by_polarisation": {"nearly perpendicular to the ab plane": 1.75, "at 4° from a": 1.79, "along b": 1.8}, "birefringence_at_long_wavelengths": 0.041, "birefringence_at_589_nm": 0.044, "abbe_number": 47, "onset_of_direct_absorption_at_1_per_μm_eV": 5.34, "onset_above_band_gap_eV": 0.9, "onset_of_direct_absorption_at_10_per_μm_eV": 5.73, "direct_absorption_at_589_nm_per_μm": 0, "efficiency_of_an_ideal_solar_cell_0.5_μm_thick_by_direct_absorption_percent": 0.0}, "ground_state": {"method": "r²SCAN", "program": "dft", "energy_above_hull_meV_per_atom": 0, "magnetic_order": "none"}, "notes_on_the_results": {"notes": ["Every transition is moved up by 1.23 eV, which makes the least direct gap 4.58 eV, as in HSE06. The band gap in HSE06 is 4.44 eV, and without phonons nothing is absorbed between the two.", "The transition across r²SCAN's least direct gap, at Γ, is weak: its Kane energy 2|p|²/m is 0.05 eV, as a mean over polarisations. The first transition at that point whose mean Kane energy is 1 eV or more lies 0.78 eV higher.", "Direct absorption that is under 1 per μm, but can still matter in a thick piece, begins at the least direct gap of 4.58 eV.", "Some polarisation reaches 1 per μm at 5.18 eV, and at 5.45 eV all of them do, a spread of 0.27 eV. The first polarisation lies at 11° from a and the last at 7° from c, 69° apart.", "Up to 12 eV, the mean ε₂, smoothed by 0.1 eV, has peaks of 1.5 at 6.8 eV, 4.7 at 9.9 eV and 4.9 at 11.3 eV.", "The onsets share the error of HSE06's gap. In our tests on crystals other than halides to which it gave 4 to 6 eV, HSE06 missed 14 measured band gaps by 0.4 eV on average, nearly always too narrow, and 28 edges of absorption by as much, either way."]}, "run_times": {"this_property": ["HSE06 single point with band energies (12 atoms, 36 k-points, bands at 4 k-points): 8 s on 16 vCPUs (AMD EPYC).", "r²SCAN single point with independent-particle optics (12 atoms, 135 k-points, 75 bands, k·p interpolation between the k-points): 59 s on 4 vCPUs (Intel Xeon).", "r²SCAN single point with independent-particle optics (12 atoms, 135 k-points, 1 k-point for the optics, 18 empty bands): 38 s on 4 vCPUs (Intel Xeon).", "Together these used 8.6 vCPU-minutes."]}}